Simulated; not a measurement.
{"material": "Pm-3m LuMg(111) on P-3m1 Sc₂C(0001)", "family": "joints between two conductors", "design": {"substrate": "Sc2C", "film": "LuMg", "fit": 1}, "method": "One abrupt interface between two stoichiometric slabs in vacuum, at 0 K, with the film strained to the substrate. Indices are on the axes of each space group's standard setting. Each crystal was relaxed beforehand in r²SCAN+rVV10 in VASP. The learned potential PET-MAD ranked its faces and endings, and with D3 chose the arrangement, and but for magnetic metals and some other magnets set the film's thinning and inner displacements and each slab's far face, which DFT holds as they are. r²SCAN+rVV10 in our DFT code (PAW, 480 eV, dipole correction) relaxed up to 6 Å on each side of the interface, and the same atoms of each slab alone, for up to three pairs of endings. The values are those of the pair with the highest work of separation less the cost of its two cuts, which is the potential's less what the bare slabs gain in DFT.", "check_against_measurements": {"summary": "The works were compared with published values for 30 pairs. The 6 pairs of solid elements, whose values rest on estimated surface energies, were 0.27 J/m² off (root mean square), but the 24 of a metal on a carbide, nitride or boride, mostly measured as liquid drops and then raised by 28% (the median by which the solid metals' calculated surface energies exceed their liquids' measured surface tensions), were 1.3 J/m² too high on average, and their differences hardly beat predicting none (1.15 against 1.26 J/m²). The work functions of 41 faces, nearly all of elements, were 0.31 eV off, and 0.11 eV too low on average. Works between other compounds, and the distance, are unchecked. About a fifth of the library was added after this comparison: most of its magnets, ordered alloys and semimetals, every crystal of over 24 atoms, and those with Pr, Nd or a noble gas.", "properties": {"work of separation": {"bar": "missed, with an error in a change of 1.18 J/m², against a bar of 0.45 and 1.44 for predicting no change", "least_change_taken_as_resolved": "1.45 J/m²"}, "contact potential": {"bar": "missed, with an error in a change of 0.41 eV, against a bar of 0.30 and 0.82 for predicting no change", "least_change_taken_as_resolved": "0.45 eV"}}}, "known_limit": "Where our DFT code holds a lanthanide's 4f shell in the core, it uses pslibrary's PAW files with an added f projector. That projector was set by agreement with VASP, so a repeat in VASP isn't wholly independent.", "warnings": ["The 4f electrons of Lu are held in the core, as for a trivalent atom, by pslibrary's PAW files with an added f projector that was set by agreement with VASP.", "Nothing tests how far the two crystals would react in time, or whether this interface could be grown. Other faces, endings or oxygen contents can give very different values."], "caution": "Some of these results are doubtful; see the notes after them.", "substrate": {"formula": "Sc2C", "space_group": "P-3m1", "lattice_lengths_A": [3.322, 3.322, 5.645], "face": "(0001)", "cells_in_the_ending": 1, "outer_planes_before_relaxing": "Sc, C at 1.2 Å, Sc at 2.5 Å", "on_the_relaxed_bare_face": "each element's outermost atom lies at a depth of 0.0 Å for Sc and 1.1 Å for C", "bare_work_function_eV": 4.22}, "film": {"formula": "LuMg", "space_group": "Pm-3m", "lattice_lengths_A": [3.71, 3.71, 3.71], "face": "(111)", "cells_in_the_ending": 1, "outer_planes_before_relaxing": "Mg, Lu at 1.1 Å, Mg at 2.1 Å", "on_the_relaxed_bare_face": "each element's outermost atom lies at a depth of 0.0 Å for Mg and 1.2 Å for Lu", "note": "The lattice lengths are the unstrained crystal's, and the bare levels the strained film's.", "bare_work_function_eV": 3.79}, "fit": "3 cells of LuMg(111) on 7 of Sc₂C(0001), with [1-21] along [5-4-10], in 66.9 Å² and 99 atoms; the film is strained by −3.3% and −3.3% in the plane and +1.4% along its normal", "values": {"work_of_separation_J_per_m2": 2.02, "shortest_distance_across_A": 3.11, "contact_potential_eV": -0.43}, "standard_errors": {}, "definitions": {"work_of_separation_J_per_m2": "The energy to part the interface into two relaxed slabs, with the film still strained.", "shortest_distance_across_A": "The shortest distance between an atom of the substrate and one of the film.", "contact_potential_eV": "The film's work function less the substrate's, on the bare faces that join."}, "search": ["the learned potential PET-MAD, with D3's dispersion, relaxed 32 placings of 2 pairs of endings, and has a work of separation of 2.16 J/m² for this one", "Sc₂C ends, before relaxing and in one cell of its face, in Sc, C at 1.2 Å, Sc at 2.5 Å", "LuMg ends, before relaxing and in one cell of its face, in Mg, Lu at 1.1 Å, Mg at 2.1 Å"], "other_endings": ["in the same DFT with LuMg ending in Lu, Mg at 1.1 Å, Lu at 2.1 Å, which ranks 0.21 J/m² behind: contact potential −1.38 eV and work of separation 1.82 J/m², with a bare work function of 2.84 eV for LuMg and Lu–Sc nearest across (its joined cell's furthest atom, of Lu, moved 0.54 Å)"], "bonding": "shortest distance across 3.11 Å (Mg–Sc, the film's atom first); contacts within 1.17 times their covalent radii and 0.7 Å of both atoms' shortest: Mg–Sc 13.5 per nm² at 3.11–3.32 Å, Lu–Sc 13.5 per nm² at 3.54–3.71 Å", "structure": {"cell_A": [[-1.661, 8.631, 0.0], [-6.644, -5.754, 0.0], [0.0, 0.0, 40.96]], "symbols": "Sc C Sc Sc C Sc Sc C Sc Sc C Sc Sc C Sc Sc C Sc Sc C Sc Sc C Sc Sc C Sc Sc C Sc Sc C Sc Sc C Sc Sc C Sc Sc C Sc Sc C Sc Sc C Sc Sc C Sc Sc C Sc Sc C Sc Sc C Sc Sc C Sc Lu Mg Lu Mg Lu Mg Lu Mg Lu Mg Lu Mg Lu Mg Lu Mg Lu Mg Lu Mg Lu Mg Lu Mg Lu Mg Lu Mg Lu Mg Lu Mg Lu Mg Lu Mg", "substrate_atoms": 63, "positions_from_the_learned_potential_A": [[-3.31, -1.93, 6.64], [-4.97, -2.88, 7.8], [-4.97, -0.97, 9.07], [-3.32, -1.92, 12.09], [-4.98, -2.88, 13.33], [-4.98, -0.96, 14.56], [-3.34, -1.88, 17.63], [-5.02, -2.84, 18.86], [-5.01, -0.92, 20.06], [-4.97, 0.95, 6.64], [-6.63, -0.01, 7.8], [-6.63, 1.91, 9.07], [-4.98, 0.96, 12.09], [-6.64, -0.0, 13.33], [-6.64, 1.92, 14.56], [-5.01, 1.01, 17.66], [-6.67, 0.04, 18.9], [-6.66, 1.95, 20.16], [-1.65, 0.95, 6.64], [-3.31, -0.01, 7.8], [-3.31, 1.91, 9.07], [-1.66, 0.96, 12.09], [-3.32, -0.0, 13.33], [-3.32, 1.92, 14.56], [-1.68, 1.01, 17.65], [-3.34, 0.05, 18.87], [-3.34, 1.97, 20.12], [-3.31, 3.83, 6.64], [-4.97, 2.87, 7.8], [-4.97, 4.79, 9.07], [-3.32, 3.84, 12.09], [-4.98, 2.88, 13.33], [-4.98, 4.8, 14.56], [-3.34, 3.87, 17.65], [-5.0, 2.91, 18.9], [-5.01, 4.83, 20.06], [-6.63, 3.83, 6.64], [-8.29, 2.87, 7.8], [-6.63, -3.84, 9.07], [-6.64, 3.84, 12.09], [0.0, 0.0, 13.33], [-6.64, -3.84, 14.56], [-6.67, 3.86, 17.65], [-0.01, 0.04, 18.9], [-6.67, -3.8, 20.12], [-6.63, -1.93, 6.64], [-1.65, 2.87, 7.8], [-1.65, 4.79, 9.07], [-6.64, -1.92, 12.09], [-1.66, 2.88, 13.33], [-1.66, 4.8, 14.56], [-6.68, -1.88, 17.65], [-1.68, 2.92, 18.92], [-1.67, 4.83, 20.12], [-1.65, 6.71, 6.64], [-3.31, 5.75, 7.8], [-1.65, -0.97, 9.07], [-1.66, 6.71, 12.09], [-3.32, 5.75, 13.33], [-1.66, -0.96, 14.56], [-1.67, 6.76, 17.66], [-3.33, 5.79, 18.87], [-1.68, -0.93, 20.06], [-3.35, -1.88, 34.32], [-4.45, 3.87, 33.18], [-2.24, 5.79, 32.27], [-3.35, -1.88, 31.14], [-4.45, 3.88, 30.01], [-2.24, 5.79, 29.0], [-3.34, -1.88, 27.91], [-4.63, 3.93, 26.65], [-2.19, 5.51, 25.67], [-3.34, -1.89, 24.78], [-4.96, 3.16, 23.13], [-3.2, 5.74, 22.62], [-6.67, 1.96, 34.32], [-6.11, -0.92, 33.18], [-3.9, 1.0, 32.27], [-6.67, 1.95, 31.14], [-6.11, -0.92, 30.01], [-3.9, 1.0, 29.0], [-6.67, 1.96, 27.91], [-5.97, -0.79, 26.66], [-3.67, 1.17, 25.67], [-6.66, 1.96, 25.17], [-6.47, -0.12, 23.15], [-3.38, 0.17, 22.62], [-1.69, 2.92, 34.32], [-1.13, 0.04, 33.18], [-5.56, -3.8, 32.27], [-1.68, 2.91, 31.14], [-1.13, 0.04, 30.01], [-5.56, -3.8, 29.0], [-1.68, 2.92, 27.91], [-1.08, -0.15, 26.66], [-5.83, -3.69, 25.67], [-1.68, 2.91, 23.49], [-0.26, -0.05, 23.14], [-5.11, -2.94, 22.62]], "relaxed_positions_A": [[-3.31, -1.93, 6.64], [-4.97, -2.88, 7.8], [-4.97, -0.97, 9.07], [-3.32, -1.92, 12.09], [-4.98, -2.88, 13.33], [-4.98, -0.96, 14.56], [-3.34, -1.88, 17.7], [-5.01, -2.84, 18.94], [-5.01, -0.91, 20.13], [-4.97, 0.95, 6.64], [-6.63, -0.01, 7.8], [-6.63, 1.91, 9.07], [-4.98, 0.96, 12.09], [-6.64, 0.0, 13.33], [-6.64, 1.92, 14.56], [-5.01, 1.01, 17.71], [-6.67, 0.04, 18.96], [-6.66, 1.96, 20.22], [-1.65, 0.95, 6.64], [-3.31, -0.01, 7.8], [-3.31, 1.91, 9.07], [-1.66, 0.96, 12.09], [-3.32, 0.0, 13.33], [-3.32, 1.92, 14.56], [-1.68, 1.0, 17.71], [-3.34, 0.04, 18.94], [-3.34, 1.97, 20.17], [-3.31, 3.83, 6.64], [-4.97, 2.87, 7.8], [-4.97, 4.79, 9.07], [-3.32, 3.84, 12.09], [-4.98, 2.88, 13.33], [-4.98, 4.8, 14.56], [-3.34, 3.87, 17.71], [-5.01, 2.91, 18.96], [-5.02, 4.82, 20.13], [-6.63, 3.83, 6.64], [-8.29, 2.87, 7.8], [-6.63, -3.84, 9.07], [-6.64, 3.84, 12.09], [0.0, 0.0, 13.33], [-6.64, -3.84, 14.56], [-6.67, 3.87, 17.71], [-0.02, 0.04, 18.96], [-6.67, -3.81, 20.17], [-6.63, -1.93, 6.64], [-1.65, 2.87, 7.8], [-1.65, 4.79, 9.07], [-6.64, -1.92, 12.09], [-1.66, 2.88, 13.33], [-1.66, 4.8, 14.56], [-6.67, -1.88, 17.71], [-1.68, 2.92, 18.98], [-1.67, 4.82, 20.17], [-1.65, 6.71, 6.64], [-3.31, 5.75, 7.8], [-1.65, -0.97, 9.07], [-1.66, 6.71, 12.09], [-3.32, 5.75, 13.33], [-1.66, -0.96, 14.56], [-1.67, 6.76, 17.72], [-3.34, 5.79, 18.94], [-1.67, -0.93, 20.13], [-3.36, -1.87, 34.56], [-4.46, 3.88, 33.42], [-2.25, 5.8, 32.5], [-3.35, -1.88, 31.38], [-4.46, 3.88, 30.25], [-2.25, 5.8, 29.23], [-3.35, -1.87, 28.14], [-4.66, 3.93, 26.87], [-2.22, 5.47, 25.86], [-3.34, -1.89, 24.95], [-4.99, 3.13, 23.23], [-3.17, 5.73, 22.74], [-6.68, 1.96, 34.56], [-6.12, -0.92, 33.42], [-3.91, 1.0, 32.5], [-6.68, 1.96, 31.38], [-6.12, -0.91, 30.25], [-3.91, 1.0, 29.23], [-6.67, 1.96, 28.14], [-5.99, -0.76, 26.89], [-3.67, 1.18, 25.86], [-6.68, 1.98, 25.36], [-6.48, -0.08, 23.28], [-3.4, 0.19, 22.73], [-1.69, 2.92, 34.56], [-1.14, 0.04, 33.42], [-5.57, -3.79, 32.5], [-1.69, 2.92, 31.38], [-1.14, 0.05, 30.25], [-5.57, -3.79, 29.23], [-1.69, 2.92, 28.14], [-1.07, -0.16, 26.86], [-5.85, -3.63, 25.86], [-1.68, 2.95, 23.5], [-0.25, -0.03, 23.27], [-5.12, -2.94, 22.74]], "largest_force_eV_per_A": 0.038}, "notes_on_the_results": {"warnings": ["The joined cell has rearranged, moving an atom of Mg in LuMg by 1.4 Å, and another search could end elsewhere."]}, "run_times": ["structure search with the learned potential PET-MAD and D3 (99 atoms): 142 s on 16 vCPUs (AMD EPYC).", "r²SCAN+rVV10 relaxation of a slab in our DFT code, 5 runs (36 to 99 atoms): 135 to 617 s each on 16 vCPUs (AMD EPYC).", "r²SCAN+rVV10 single point of a slab in our DFT code, 5 runs (36 to 99 atoms): 47 to 1,091 s each on 16 vCPUs (AMD EPYC, Intel Xeon)."]}